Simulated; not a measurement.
{"formula": "Ru2MnSn", "space_group": "Fm-3m", "property": "surface energy and work function", "of": {"face": "(1 0 0)", "termination": "half a plane of Ru, with MnSn at 1.55 Å beneath it as cut"}, "method": {"name": "r²SCAN on a slab", "program": "dft", "known_error": "In our r²SCAN tests on four faces of Fe and Ni, work functions were 0.25 to 1.0 eV too low, and Fe's mean surface energy matched measurement; other magnets' are untested."}, "notes": ["Those differ slightly, which adds to the error of any difference between the runs, and can by itself fail a check.", "The slab was started in the crystal's magnetic order, and no other was tried at the face.", "The surface stress is rough: in our test on one face of a metal, it went from 0.8 to 1.9 N/m with the mesh and the thickness.", "The moments are sizes, for each element's outermost atoms, however deep those lie. Each is within a sphere whose radius is about 0.4 of its atom's shortest bond, so a change in that bond at the face changes the value by that alone.", "The cut leaves half of one plane on each side, and a face that ends in a whole plane can have very different values.", "The cut breaks 20.8 Ru–Mn (2.68 to 2.69 Å), 20.8 Ru–Ru (3.09 to 3.11 Å), 20.8 Ru–Sn (2.68 to 2.70 Å) and 10.4 Mn–Sn (3.10 Å) bonds per nm², for the two new faces together.", "The slab is bare and stoichiometric. A learned potential (PET-OMat) chose its cut and starting positions, from which r²SCAN relaxed it. A reconstruction may have been missed, and no other thickness was tried.", "The values leave out spin–orbit coupling.", "The remaining notes are on the crystal's structure and ground state.", "r²SCAN can give a metal moments that are too large, or that the real one lacks, and can choose the wrong order."], "values": {"surface_energy_J_per_m2": 2.45, "work_function_eV": 4.19, "tensile_surface_stress_averaged_over_directions_N_per_m": 0.7, "outer_atoms_move_out_from_slab_middle_A": {"Ru": -0.19}, "moment_within_spheres_of_topmost_atoms_μB": {"Mn": {"least": 3.34, "greatest": 4}}, "their_moment_within_spheres_in_the_crystal_μB": {"Mn": 3.63}}, "structure": {"cell": {"a": 6.206}, "sites": [["Ru", "8c", 0.25, 0.25, 0.25], ["Mn", "4a", 0, 0, 0], ["Sn", "4b", 0.5, 0.5, 0.5]], "relaxed_in": "r²SCAN", "starting_structure": "a calculated one from the Materials Cloud three-dimensional crystals database, as copied in the data set Massive Atomic Diversity", "slab": {"atoms": 32, "thickness_A": 12.4, "surface_cell": {"a": 4.39, "b": 8.77, "gamma": 90.0}}}, "ground_state": {"method": "r²SCAN", "program": "dft", "energy_above_hull_meV_per_atom": 0, "magnetic_order": "antiferromagnetic"}, "notes_on_the_results": {"notes": ["Another cut of this face gives 2.47 J/m², as the mean of its two sides."]}, "run_times": {"this_property": ["The learned potential PET-OMat, first guess at the structure, which DFT may not use (8 atoms): 14 s on 4 vCPUs (AMD EPYC).", "The learned potential PET-OMat, screening and relaxations of candidate slabs, 3 runs (at most 96 atoms): from 32 s (1 face) to 80 s (8 faces) on 16 vCPUs, summing to 2.4 min.", "r²SCAN relaxation in a fixed cell, 5 runs (spin-polarised, cell with vacuum): from 49 s (16 atoms, 81 k-points, 4 steps) to 4.9 min (32 atoms, 45 k-points, 7 steps) on 16 vCPUs (AMD EPYC), summing to 12 min.", "r²SCAN single point, 8 runs (spin-polarised): from 26 s (8 atoms, 1,690 k-points) to 4.0 min (32 atoms, 91 k-points, cell with vacuum) on 16 vCPUs (AMD EPYC), summing to 17 min.", "r²SCAN single point, 2 runs (spin-polarised, cell with vacuum): 2.1 min (16 atoms, 169 k-points) and 15 min (32 atoms, 104 k-points) on 16 vCPUs (AMD EPYC).", "r²SCAN relaxation in a fixed cell (32 atoms, 45 k-points, spin-polarised, cell with vacuum, 6 steps): 24 min on 16 vCPUs (AMD EPYC).", "Together these used 19 vCPU-hours.", "These runs were for 6 cuts of its faces together."]}}